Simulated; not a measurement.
{"formula": "HfTiSbAs", "space_group": "P-6m2", "property": "orbital make-up of the electronic states", "method": {"name": "r²SCAN, with Löwdin's projections of the states", "program": "our DFT code", "known_error": "In our tests on 61 crystals, our DFT code and VASP agreed within 0.05 eV on a centre and 1 point on a share nine times in ten, but another choice of orbitals often changes a share by 10 to 60% of itself, and typically moves a centre by 0.1 eV, or by 0.3 for an early metal's d and 0.7 for a metal's p."}, "notes": ["Our DFT code projects the states on free atoms' orbitals, made orthogonal by Löwdin's method, and our own script averages over energy, so counts and shares are approximate.", "A shell's centre is the mean energy of the middle 80% of its filled states, over all its element's atoms, and its marks are the means around their 10% and 90% points. Its count includes its share of the bonds, so a formally empty shell has one too.", "Energies are from the Fermi level, and states are counted down to −17 eV. A shell may have gaps between its marks, so its centre is a mean and needn't be a level. Weight in a distant band can pull a mark far out, and the centre too.", "Densities of states are of both spins, and are converged to about 5%, except beside narrow peaks and in dips. Those at the Fermi level are averaged over about 0.1 eV, so beside a steep edge they take in its tail.", "The rest of the states lies in shells that aren't named, such as most elements' outer s, or in no orbital, as between the atoms. Most metals' empty p shells aren't projected on, so their neighbours' counts and shares take in part of that weight.", "These states are calculated without spin–orbit coupling, which would split Hf 5d and Sb 5p."], "values": {"filled_shells": {"Hf 5d": {"electrons_per_atom": 3.2, "centre_eV": -3.06, "lower_mark_eV": null, "upper_mark_eV": -0.5}, "Ti 3d": {"electrons_per_atom": 3.0, "centre_eV": -2.16, "lower_mark_eV": -5.7, "upper_mark_eV": -0.3}, "Sb 5s": {"electrons_per_atom": 1.5, "centre_eV": -9.93, "lower_mark_eV": -10.8, "upper_mark_eV": -7.6}, "Sb 5p": {"electrons_per_atom": 3.7, "centre_eV": -3.17, "lower_mark_eV": -5.4, "upper_mark_eV": -1.4}, "As 4s": {"electrons_per_atom": 1.5, "centre_eV": -12.16, "lower_mark_eV": -12.9, "upper_mark_eV": -10.2}, "As 4p": {"electrons_per_atom": 3.8, "centre_eV": -4.18, "lower_mark_eV": -5.8, "upper_mark_eV": -2.8}}, "states_at_the_fermi_level_per_eV_per_atom": 0.34, "mean_states_per_eV_per_atom_in_ranges_from_the_fermi_level": {"−1.5 to 0 eV": 0.44, "−0.3 to 0 eV": 0.36, "0 to 0.3 eV": 0.32, "0 to 1.5 eV": 0.88}, "shares_at_the_fermi_level_percent": {"Ti 3d": 62, "Hf 5d": 29, "Sb 5p": 3, "As 4p": 2, "the rest": 4}, "states_at_the_fermi_level_per_eV_per_atom_of_its_element": {"Hf 5d": 0.4, "Ti 3d": 0.85, "Sb 5s": 0.005, "Sb 5p": 0.039, "As 4s": 0.001, "As 4p": 0.024}}, "structure": {"cell": {"a": 3.829, "c": 12.854}, "sites": [["Hf", "2g", 0, 0, 0.3522], ["Ti", "2h", "1/3", "2/3", 0.1383], ["Sb", "1a", 0, 0, 0], ["Sb", "1d", "1/3", "2/3", 0.5], ["As", "2i", "2/3", "1/3", 0.2382]], "relaxed_in": "r²SCAN", "starting_structure": "a calculated one from the Open Quantum Materials Database"}, "ground_state": {"method": "r²SCAN", "program": "our DFT code", "energy_above_hull_meV_per_atom": 2, "magnetic_order": "none"}, "notes_on_the_results": {"notes": ["Part of Hf 5d lies far down, among the s bands, which pull its lower mark down to −8.4 eV, so that isn't given as a value.", "Within 1.5 eV of the Fermi level the density of states, per eV and atom and averaged over about 0.1 eV, is highest (1.67) at +1.20 eV. Within 1.5 eV of the Fermi level it is lowest (0.31) at +0.15 eV."]}, "run_times": {"this_property": ["Our DFT code, r²SCAN single point with density of states (8 atoms, 363 k-points, 2,000-point k-mesh for the density of states): 70 s on 4 vCPUs (AMD EPYC)."]}}